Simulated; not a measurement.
{"formula": "ScHf2Sn", "space_group": "Cmcm", "property": "plasma frequency and Fermi velocity", "method": {"name": "r²SCAN", "program": "The DFT code and BoltzTraP2 26.3.1", "known_error": "In our tests on 28 metals, its plasma frequencies missed the measured ones by 13% in the median and were mostly too high, most of all in the magnets Fe and FeSn, at 1.7 and 2.6 times the measured."}, "notes": ["BoltzTraP2 interpolated the bands from 546 irreducible k-points. The sums over the Fermi surface are at 300 K, without spin–orbit coupling. The plasma frequency is Drude's, unscreened. All electrons are taken to have one mean free path λ, which isn't calculated. Correlations that make electrons heavier are left out."], "structure": {"cell": {"a": 4.276, "b": 20.401, "c": 4.282}, "sites": [["Sc", "4c", 0, 0.1885, 0.25], ["Hf", "4c", 0, 0.553, 0.25], ["Hf", "4c", 0, 0.9446, 0.25], ["Sn", "4c", 0, 0.3344, 0.25]], "relaxed_in": "r²SCAN", "starting_structure": "a calculated one from the Alexandria database"}, "values": {"plasma_frequency_eV": 1.98, "rms_fermi_velocity_1e5_m_per_s": 2.54, "resistivity_times_mean_free_path_1e-16_ohm_m2": 37.9, "lowest_plasma_frequency_eV": 0.97, "highest_plasma_frequency_eV": 2.65, "resistivity_times_mean_free_path_along_best_axis_1e-16_ohm_m2": 22.6, "resistivity_times_mean_free_path_along_worst_axis_1e-16_ohm_m2": 141}, "ground_state": {"method": "r²SCAN", "program": "dft", "energy_above_hull_meV_per_atom": 0, "magnetic_order": "none"}, "notes_on_the_results": {"notes": ["The plasma frequency is 2.65 eV along c, 1.96 along a and 0.97 along b, with a root mean square of 1.98. On their own k-mesh, these sums have 0.55 states per eV and atom at the Fermi level.", "The resistivity times λ is 22.6 × 10⁻¹⁶ Ω m² along c, 35.8 along a and 141 along b, with a harmonic mean of 37.9."]}, "run_times": {"this_property": ["r²SCAN single point with band energies (8 atoms, 270 k-points, bands at 85 k-points): 32 s on 4 vCPUs (AMD EPYC).", "r²SCAN single point with band energies, 4 runs (8 atoms, 270 k-points): from 8 s (bands at 216 k-points) to 18 s (bands at 320 k-points) on 16 vCPUs (AMD EPYC), summing to 60 s.", "BoltzTraP2, band interpolation and Boltzmann transport, 3 runs (8 atoms): from 3 s (5 bands, 85 irreducible k-points) to 4 s (8 bands, 546 irreducible k-points) on 4 vCPUs (AMD EPYC), summing to 10 s.", "Together these used 19 vCPU-minutes."]}}